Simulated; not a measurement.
{"material": "Ni(111) on Ta₃N₅(011) (pseudobrookite structure)", "family": "metal films on covalent crystals", "design": {"metal": "Ni(111)", "substrate": "Ta3N5(011)"}, "interface": "Ni(111) on Ta₃N₅(011) (pseudobrookite structure)", "metal_structure": "fcc", "model": "A clean film on a clean face, at 0 K. It is strained to a common cell with at least six of its atoms to a layer, and never to a smaller one or a multiple of that, even where the two lattices match, so it usually meets the face at many different sites. The work of adhesion is the work to part them, or twice the metal's surface energy if that is less. The contact angle follows from it by the Young–Dupré equation.", "method": "r²SCAN+rVV10 with PAW at 450 eV, in the DFT code. The learned potential PET-MAD searched for the face's reconstruction and the film's placing, and DFT relaxed the lowest that it found, with the ceramic's lower half held and the film's outer layers rigid. There is no dipole correction. Each material's crystal and surface energy, and an insulator's band edges, were calculated once beforehand, and aren't among this design's timed runs.", "check_against_measurements": {"summary": "This method failed its check. The work of adhesion was compared with published wetting, mostly read at second hand. Nearly all is of liquid drops, whose works were divided by 0.78, the median ratio of the liquids' measured tensions to the calculated surface energies. On 27 pairs, changes were 0.65 J/m² off, where 0.45 was allowed and predicting none gives 0.61, and the values were 0.7 J/m² too high on average, perhaps because the measured faces were oxidised. Changes of metal on one crystal were 0.44 off, against 0.70, and changes of crystal 0.92, against 0.36. The angle was not scored, and the height and the barrier are unchecked. Only six of the listed crystals were compared, and no film of Sb, Bi or a compound.", "properties": {}}, "warnings": ["A barrier below about 1 eV may be no barrier at all, since r²SCAN's Fermi level stops near its own conduction edge, which lies up to 0.8 eV below HSE06's.", "The pair was screened for reactions by a potential with no spin, which can miss this metal's."], "work_of_adhesion_J_per_m2": 1.99, "work_to_part_J_per_m2": 1.99, "work_to_part_before_sides_relax_J_per_m2": 2.88, "work_to_part_by_PET_MAD_J_per_m2": 1.75, "given_back_as_sides_relax_J_per_m2": {"film": 0.31, "ceramic": 0.58}, "contact_angle_degrees": 101, "metal_surface_energy_J_per_m2": 2.47, "ceramic_surface_energy_mean_of_both_faces_J_per_m2": 1.81, "first_layer_above_highest_ceramic_atom_angstrom": 1.17, "first_layer_to_nearest_ceramic_atom": {"Ni–N": {"least_angstrom": 1.82, "mean_angstrom": 2.3, "film_atoms": 21, "film_atoms_near_the_least": 14, "near_means_within_angstrom": 0.35}, "Ni–Ta": {"least_angstrom": 2.33, "mean_angstrom": 2.95, "film_atoms": 21, "film_atoms_near_the_least": 7, "near_means_within_angstrom": 0.35}}, "in_the_top_angstrom_of_a_cell_of_the_bare_face": "2 N and 1 Ta", "area_angstrom2": 112.2, "film_principal_strains": [0.0522, -0.0239], "angle_as_laid_between_film_shortest_in_plane_bond_and_face_shortest_repeat_degrees": 0.0, "k_mesh": [4, 2, 1], "electron_barrier_with_HSE06_edges_eV": 0.19, "ceramic_HSE06_gap_on_its_mesh_eV": 2.29, "barrier_range_over_the_middle_atoms_eV": 0.8, "barrier_definition": "The bulk's HSE06 conduction edge, lined up on the electrostatic potential at the slab's middle atoms, less the slab's r²SCAN+rVV10 Fermi level. The range is the span of those atoms' line-ups. That span is between single sites of a thin, relaxed slab, and isn't the mean's error. In 173 test designs the innermost atoms alone moved the mean by at most about 0.25 eV.", "bulk_HSE06_and_r2SCAN_edges_seconds_on_16_CPUs": 50, "crystals": ["Ta₃N₅ is indexed in Cmcm, with a = 3.869 Å, b = 10.242 Å, c = 10.269 Å, as DFT relaxed it. It started from the Crystallography Open Database's entry 1005006, which PET-MAD relaxed first."], "structure_relaxed_by_PET_MAD": {"cell_angstrom": [[-7.737, 0.0, 0.0], [-3.869, -14.504, 0.0], [0.0, 0.0, 29.309]], "elements": ["N", "N", "Ta", "Ta", "N", "N", "N", "N", "Ta", "Ta", "N", "N", "Ta", "Ta", "N", "N", "N", "N", "Ta", "Ta", "N", "N", "Ta", "Ta", "N", "N", "N", "N", "Ta", "Ta", "N", "N", "N", "N", "Ta", "Ta", "N", "N", "N", "N", "Ta", "Ta", "N", "N", "Ta", "Ta", "N", "N", "N", "N", "Ta", "Ta", "N", "N", "Ta", "Ta", "N", "N", "N", "N", "Ta", "Ta", "N", "N", "N", "N", "Ta", "Ta", "N", "N", "N", "N", "Ta", "Ta", "N", "N", "Ta", "Ta", "N", "N", "N", "N", "Ta", "Ta", "N", "N", "Ta", "Ta", "N", "N", "N", "N", "Ta", "Ta", "N", "N", "Ni", "Ni", "Ni", "Ni", "Ni", "Ni", "Ni", "Ni", "Ni", "Ni", "Ni", "Ni", "Ni", "Ni", "Ni", "Ni", "Ni", "Ni", "Ni", "Ni", "Ni", "Ni", "Ni", "Ni", "Ni", "Ni", "Ni", "Ni", "Ni", "Ni", "Ni", "Ni", "Ni", "Ni", "Ni", "Ni", "Ni", "Ni", "Ni", "Ni", "Ni", "Ni", "Ni", "Ni", "Ni", "Ni", "Ni", "Ni", "Ni", "Ni", "Ni", "Ni", "Ni", "Ni", "Ni", "Ni", "Ni", "Ni", "Ni", "Ni", "Ni", "Ni", "Ni", "Ni", "Ni", "Ni", "Ni", "Ni", "Ni", "Ni", "Ni", "Ni", "Ni", "Ni", "Ni", "Ni", "Ni", "Ni", "Ni", "Ni", "Ni", "Ni", "Ni", "Ni"], "positions_angstrom": [[-3.87, -14.018, 5.5], [-7.739, -14.018, 5.5], [-5.804, -14.199, 6.056], [-9.673, -14.199, 6.056], [-7.738, -7.69, 6.424], [-3.87, -7.69, 6.424], [-5.804, -5.202, 6.699], [-1.935, -5.202, 6.699], [-7.738, -5.912, 7.091], [-3.869, -5.912, 7.091], [-5.804, -1.407, 6.981], [-1.935, -1.407, 6.981], [-5.804, -3.302, 7.47], [-1.935, -3.302, 7.47], [-7.738, -10.848, 7.608], [-3.87, -10.848, 7.608], [-7.738, -3.711, 7.864], [-3.869, -3.711, 7.864], [-5.804, -11.228, 8.118], [-9.673, -11.228, 8.118], [-5.804, -13.342, 7.839], [-9.673, -13.342, 7.839], [-7.738, -8.68, 8.02], [-3.87, -8.68, 8.02], [-5.804, -9.166, 8.497], [-9.672, -9.166, 8.497], [-7.738, -6.722, 8.84], [-3.869, -6.722, 8.84], [-5.804, -0.456, 8.973], [-1.935, -0.456, 8.973], [-5.804, -2.672, 9.39], [-1.935, -2.672, 9.39], [-7.738, -0.794, 9.492], [-3.869, -0.794, 9.492], [-7.738, -3.066, 9.862], [-3.869, -3.066, 9.862], [-5.804, -11.399, 10.029], [-9.673, -11.399, 10.029], [-7.738, -8.938, 10.435], [-3.869, -8.938, 10.435], [-5.803, -9.448, 10.703], [-9.672, -9.448, 10.703], [-7.737, -4.803, 10.712], [-3.869, -4.803, 10.712], [-7.737, -6.84, 10.85], [-3.869, -6.84, 10.85], [-5.803, -14.38, 11.139], [-9.672, -14.38, 11.139], [-5.803, -7.319, 11.331], [-9.672, -7.319, 11.331], [-7.738, -0.333, 11.667], [-3.869, -0.342, 11.669], [-7.732, -2.358, 11.812], [-3.867, -2.373, 11.793], [-5.79, -12.311, 11.799], [-9.687, -12.312, 11.799], [-7.738, -12.771, 12.111], [-3.87, -12.784, 12.102], [-5.767, -10.374, 12.442], [-9.695, -10.375, 12.442], [-7.736, -4.098, 12.658], [-3.868, -4.103, 12.639], [-7.738, -6.32, 12.957], [-3.87, -6.335, 12.922], [-5.805, -4.437, 13.171], [-1.933, -4.437, 13.171], [-5.797, -6.631, 13.383], [-1.941, -6.631, 13.382], [-7.737, -0.428, 13.787], [-3.866, -0.477, 13.692], [-5.772, -12.572, 14.032], [-9.704, -12.572, 14.031], [-7.736, -12.983, 14.411], [-3.868, -12.987, 14.606], [-5.866, -8.403, 14.292], [-9.607, -8.403, 14.292], [-5.798, -10.503, 14.375], [-9.674, -10.503, 14.375], [-7.737, -3.369, 14.705], [-3.868, -3.317, 14.649], [-7.737, -10.878, 14.847], [-3.869, -10.886, 14.926], [-5.756, -3.86, 15.226], [-1.979, -3.86, 15.226], [-5.589, -5.878, 15.435], [-2.148, -5.876, 15.434], [-7.735, -1.406, 15.457], [-3.867, -1.314, 15.47], [-5.8, -1.903, 16.069], [-1.934, -1.901, 16.067], [-7.744, -13.891, 16.093], [-3.866, -13.937, 16.372], [-5.731, -7.699, 16.101], [-9.735, -7.697, 16.099], [-7.732, -7.803, 16.725], [-3.863, -8.417, 16.714], [-9.017, -15.517, 17.791], [-10.269, -17.504, 17.691], [-11.601, -19.494, 17.848], [-6.545, -7.086, 18.21], [-7.734, -9.318, 17.812], [-9.029, -11.336, 17.876], [-10.314, -13.379, 17.737], [-11.602, -15.409, 17.96], [-12.934, -17.504, 17.689], [-14.08, -19.686, 17.379], [-8.914, -7.089, 18.206], [-10.354, -9.335, 17.901], [-11.601, -11.365, 17.816], [-12.889, -13.379, 17.742], [-6.449, -15.517, 17.791], [-7.732, -17.662, 17.786], [-9.123, -19.684, 17.379], [-11.605, -7.097, 18.022], [-5.114, -9.335, 17.902], [-6.436, -11.336, 17.876], [-7.732, -13.399, 17.821], [-7.734, -14.904, 19.795], [-8.998, -16.976, 19.813], [-10.242, -19.015, 19.717], [-5.148, -6.582, 19.924], [-6.446, -8.715, 19.895], [-7.734, -10.766, 19.828], [-9.031, -12.842, 19.796], [-10.276, -14.902, 19.86], [-11.604, -16.99, 19.78], [-12.963, -19.014, 19.716], [-7.736, -6.482, 20.046], [-9.022, -8.715, 19.894], [-10.317, -10.78, 19.84], [-11.602, -12.853, 19.806], [-12.928, -14.902, 19.86], [-14.207, -16.976, 19.813], [-7.733, -19.103, 19.657], [-10.317, -6.582, 19.921], [-11.602, -8.677, 19.909], [-5.151, -10.78, 19.84], [-6.436, -12.842, 19.796], [-6.444, -14.289, 21.808], [-7.734, -16.361, 21.808], [-9.023, -18.433, 21.808], [-3.865, -6.002, 21.808], [-5.154, -8.073, 21.808], [-6.444, -10.146, 21.808], [-7.734, -12.217, 21.808], [-9.023, -14.289, 21.808], [-10.313, -16.361, 21.808], [-11.602, -18.433, 21.808], [-6.444, -6.002, 21.808], [-7.734, -8.073, 21.808], [-9.023, -10.146, 21.808], [-10.313, -12.217, 21.808], [-11.602, -14.289, 21.808], [-12.892, -16.361, 21.808], [-14.181, -18.433, 21.808], [-9.023, -6.002, 21.808], [-10.313, -8.073, 21.808], [-11.602, -10.146, 21.808], [-12.892, -12.217, 21.808], [-9.023, -15.671, 23.809], [-10.313, -17.743, 23.809], [-11.602, -19.815, 23.809], [-6.444, -7.383, 23.809], [-7.734, -9.455, 23.809], [-9.023, -11.527, 23.809], [-10.313, -13.599, 23.809], [-11.602, -15.671, 23.809], [-12.892, -17.743, 23.809], [-14.181, -19.815, 23.809], [-9.023, -7.383, 23.809], [-10.313, -9.455, 23.809], [-11.602, -11.527, 23.809], [-12.892, -13.599, 23.809], [-6.444, -15.671, 23.809], [-7.734, -17.743, 23.809], [-9.023, -19.815, 23.809], [-11.602, -7.383, 23.809], [-5.154, -9.455, 23.809], [-6.444, -11.527, 23.809], [-7.734, -13.599, 23.809]]}, "structure_relaxed_by_DFT": {"cell_angstrom": [[-7.737, 0.0, 0.0], [-3.869, -14.504, 0.0], [0.0, 0.0, 29.309]], "elements": ["N", "N", "Ta", "Ta", "N", "N", "N", "N", "Ta", "Ta", "N", "N", "Ta", "Ta", "N", "N", "N", "N", "Ta", "Ta", "N", "N", "Ta", "Ta", "N", "N", "N", "N", "Ta", "Ta", "N", "N", "N", "N", "Ta", "Ta", "N", "N", "N", "N", "Ta", "Ta", "N", "N", "Ta", "Ta", "N", "N", "N", "N", "Ta", "Ta", "N", "N", "Ta", "Ta", "N", "N", "N", "N", "Ta", "Ta", "N", "N", "N", "N", "Ta", "Ta", "N", "N", "N", "N", "Ta", "Ta", "N", "N", "Ta", "Ta", "N", "N", "N", "N", "Ta", "Ta", "N", "N", "Ta", "Ta", "N", "N", "N", "N", "Ta", "Ta", "N", "N", "Ni", "Ni", "Ni", "Ni", "Ni", "Ni", "Ni", "Ni", "Ni", "Ni", "Ni", "Ni", "Ni", "Ni", "Ni", "Ni", "Ni", "Ni", "Ni", "Ni", "Ni", "Ni", "Ni", "Ni", "Ni", "Ni", "Ni", "Ni", "Ni", "Ni", "Ni", "Ni", "Ni", "Ni", "Ni", "Ni", "Ni", "Ni", "Ni", "Ni", "Ni", "Ni", "Ni", "Ni", "Ni", "Ni", "Ni", "Ni", "Ni", "Ni", "Ni", "Ni", "Ni", "Ni", "Ni", "Ni", "Ni", "Ni", "Ni", "Ni", "Ni", "Ni", "Ni", "Ni", "Ni", "Ni", "Ni", "Ni", "Ni", "Ni", "Ni", "Ni", "Ni", "Ni", "Ni", "Ni", "Ni", "Ni", "Ni", "Ni", "Ni", "Ni", "Ni", "Ni"], "positions_angstrom": [[-3.87, -14.018, 5.5], [-7.739, -14.018, 5.5], [-5.804, -14.199, 6.056], [-9.673, -14.199, 6.056], [-7.738, -7.69, 6.424], [-3.87, -7.69, 6.424], [-5.804, -5.202, 6.699], [-1.935, -5.202, 6.699], [-7.738, -5.912, 7.091], [-3.869, -5.912, 7.091], [-5.804, -1.407, 6.981], [-1.935, -1.407, 6.981], [-5.804, -3.302, 7.47], [-1.935, -3.302, 7.47], [-7.738, -10.848, 7.608], [-3.87, -10.848, 7.608], [-7.738, -3.711, 7.864], [-3.869, -3.711, 7.864], [-5.804, -11.228, 8.118], [-9.673, -11.228, 8.118], [-5.804, -13.342, 7.839], [-9.673, -13.342, 7.839], [-7.738, -8.68, 8.02], [-3.87, -8.68, 8.02], [-5.804, -9.166, 8.497], [-9.672, -9.166, 8.497], [-7.738, -6.722, 8.84], [-3.869, -6.722, 8.84], [-5.804, -0.456, 8.973], [-1.935, -0.456, 8.973], [-5.804, -2.672, 9.39], [-1.935, -2.672, 9.39], [-7.738, -0.794, 9.492], [-3.869, -0.794, 9.492], [-7.738, -3.066, 9.862], [-3.869, -3.066, 9.862], [-5.804, -11.399, 10.029], [-9.673, -11.399, 10.029], [-7.738, -8.938, 10.435], [-3.869, -8.938, 10.435], [-5.803, -9.448, 10.703], [-9.672, -9.448, 10.703], [-7.737, -4.803, 10.712], [-3.869, -4.803, 10.712], [-7.737, -6.84, 10.85], [-3.869, -6.84, 10.85], [-5.803, -14.38, 11.139], [-9.672, -14.38, 11.139], [-5.803, -7.319, 11.331], [-9.672, -7.319, 11.331], [-7.738, -0.354, 11.678], [-3.869, -0.354, 11.664], [-7.737, -2.368, 11.8], [-3.869, -2.373, 11.78], [-5.787, -12.312, 11.8], [-9.689, -12.312, 11.8], [-7.738, -12.774, 12.11], [-3.869, -12.801, 12.115], [-5.768, -10.368, 12.428], [-9.706, -10.369, 12.428], [-7.738, -4.112, 12.664], [-3.869, -4.112, 12.639], [-7.737, -6.326, 12.95], [-3.869, -6.333, 12.914], [-5.803, -4.458, 13.17], [-1.934, -4.458, 13.17], [-5.795, -6.643, 13.384], [-1.943, -6.643, 13.383], [-7.738, -0.439, 13.768], [-3.869, -0.48, 13.679], [-5.771, -12.589, 14.007], [-9.704, -12.589, 14.006], [-7.738, -13.0, 14.399], [-3.869, -13.02, 14.602], [-5.843, -8.418, 14.28], [-9.631, -8.417, 14.279], [-5.798, -10.487, 14.359], [-9.677, -10.487, 14.358], [-7.737, -3.402, 14.694], [-3.868, -3.359, 14.635], [-7.738, -10.896, 14.802], [-3.869, -10.915, 14.924], [-5.746, -3.888, 15.24], [-1.991, -3.887, 15.24], [-5.582, -5.882, 15.423], [-2.154, -5.882, 15.423], [-7.737, -1.433, 15.434], [-3.868, -1.326, 15.439], [-5.79, -1.904, 16.003], [-1.947, -1.904, 16.003], [-7.739, -13.925, 16.08], [-3.867, -13.998, 16.357], [-5.743, -7.694, 16.109], [-9.727, -7.693, 16.109], [-7.735, -7.818, 16.643], [-3.866, -8.406, 16.667], [-9.005, -15.515, 17.812], [-10.282, -17.511, 17.712], [-11.602, -19.504, 17.863], [-6.546, -7.082, 18.211], [-7.733, -9.286, 17.822], [-9.031, -11.317, 17.894], [-10.311, -13.354, 17.76], [-11.603, -15.384, 17.932], [-12.923, -17.512, 17.712], [-14.1, -19.68, 17.457], [-8.92, -7.083, 18.21], [-10.36, -9.301, 17.94], [-11.602, -11.317, 17.784], [-12.895, -13.354, 17.76], [-6.462, -15.516, 17.811], [-7.734, -17.667, 17.823], [-9.105, -19.68, 17.455], [-11.603, -7.112, 18.039], [-5.107, -9.301, 17.94], [-6.436, -11.317, 17.895], [-7.733, -13.399, 17.824], [-7.734, -14.881, 19.81], [-8.995, -16.951, 19.837], [-10.266, -18.982, 19.744], [-5.155, -6.556, 19.945], [-6.455, -8.683, 19.92], [-7.734, -10.743, 19.86], [-9.037, -12.8, 19.81], [-10.274, -14.869, 19.87], [-11.603, -16.924, 19.801], [-12.938, -18.982, 19.744], [-7.734, -6.475, 20.059], [-9.012, -8.683, 19.92], [-10.309, -10.747, 19.859], [-11.602, -12.821, 19.821], [-12.931, -14.869, 19.87], [-14.21, -16.951, 19.837], [-7.734, -19.06, 19.724], [-10.312, -6.556, 19.944], [-11.602, -8.656, 19.942], [-5.158, -10.747, 19.859], [-6.43, -12.8, 19.811], [-6.445, -14.248, 21.842], [-7.734, -16.32, 21.842], [-9.024, -18.392, 21.842], [-3.866, -5.96, 21.842], [-5.155, -8.032, 21.842], [-6.445, -10.104, 21.842], [-7.734, -12.176, 21.842], [-9.024, -14.248, 21.842], [-10.314, -16.32, 21.842], [-11.603, -18.392, 21.842], [-6.445, -5.96, 21.842], [-7.734, -8.032, 21.842], [-9.024, -10.104, 21.842], [-10.314, -12.176, 21.842], [-11.603, -14.248, 21.842], [-12.893, -16.32, 21.842], [-14.182, -18.392, 21.842], [-9.024, -5.96, 21.842], [-10.314, -8.032, 21.842], [-11.603, -10.104, 21.842], [-12.893, -12.176, 21.842], [-9.024, -15.629, 23.844], [-10.314, -17.701, 23.844], [-11.603, -19.773, 23.844], [-6.445, -7.341, 23.844], [-7.734, -9.413, 23.844], [-9.024, -11.485, 23.844], [-10.314, -13.557, 23.844], [-11.603, -15.629, 23.844], [-12.893, -17.701, 23.844], [-14.182, -19.773, 23.844], [-9.024, -7.341, 23.844], [-10.314, -9.413, 23.844], [-11.603, -11.485, 23.844], [-12.893, -13.557, 23.844], [-6.445, -15.629, 23.844], [-7.734, -17.701, 23.844], [-9.024, -19.773, 23.844], [-11.603, -7.341, 23.844], [-5.155, -9.413, 23.844], [-6.445, -11.485, 23.844], [-7.734, -13.557, 23.844]]}, "run_times": ["search of a film's placings with PET-MAD (180 atoms): 223 s on 16 vCPUs (AMD EPYC).", "r²SCAN+rVV10 relaxation of a slab (180 atoms): 1,552 s on 60 vCPUs (Intel Xeon).", "r²SCAN+rVV10 relaxation of a slab, 4 runs (84 to 96 atoms): 100 to 2,323 s each on 16 vCPUs (AMD EPYC, Intel Xeon).", "r²SCAN+rVV10 levels of a slab (180 atoms): 307 s on 60 vCPUs (Intel Xeon)."]}